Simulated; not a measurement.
{"formula": "Gd4Ni6Al23", "space_group": "C2/m", "property": "orbital make-up of the electronic states", "method": {"name": "r²SCAN, with Löwdin's projections of the states", "program": "our DFT code", "known_error": "In our tests on 61 crystals, our DFT code and VASP agreed within 0.05 eV on a centre and 1 point on a share nine times in ten, but another choice of orbitals often changes a share by 10 to 60% of itself, and typically moves a centre by 0.1 eV, or by 0.3 for an early metal's d and 0.7 for a metal's p."}, "notes": ["Our DFT code projects the states on free atoms' orbitals, made orthogonal by Löwdin's method, and our own script averages over energy, so counts and shares are approximate.", "A shell's centre is the mean energy of the middle 80% of its filled states, over all its element's atoms, and its marks are the means around their 10% and 90% points. Its count includes its share of the bonds, so a formally empty shell has one too.", "r²SCAN puts Gd's filled 4f states about 3 eV too high, and its empty ones too low.", "Energies are from the Fermi level, and states are counted down to −12 eV, or −17 for Gd 5d and Al 3p. A shell may have gaps between its marks, so its centre is a mean and needn't be a level. Weight in a distant band can pull a mark far out, and the centre too.", "Densities of states are of both spins, and are converged to about 5%, except beside narrow peaks and in dips. Those at the Fermi level are averaged over about 0.1 eV, so beside a steep edge they take in its tail.", "The rest of the states lies in shells that aren't named, such as most elements' outer s, or in no orbital, as between the atoms. Most metals' empty p shells aren't projected on, so their neighbours' counts and shares take in part of that weight.", "The d shell of Gd is wide enough to take in part of the neighbours' states, so its weight in the filled states and at the Fermi level can be too high.", "These states are calculated without spin–orbit coupling, which would split Gd 4f.", "The remaining notes are on the crystal's structure and ground state.", "r²SCAN can choose the wrong magnetic order in a metal."], "values": {"filled_shells": {"Gd 5d": {"electrons_per_atom": 2.6, "centre_eV": -2.53, "lower_mark_eV": -6.1, "upper_mark_eV": -0.6}, "Gd 4f": {"electrons_per_atom": 7.0, "centre_eV": -5.1, "lower_mark_eV": -5.2, "upper_mark_eV": -5.0}, "Ni 3d": {"electrons_per_atom": 8.9, "centre_eV": -2.76, "lower_mark_eV": -4.0, "upper_mark_eV": -1.6}, "Al 3p": {"electrons_per_atom": 2.2, "centre_eV": -3.8, "lower_mark_eV": -8.0, "upper_mark_eV": -1.0}}, "states_at_the_fermi_level_per_eV_per_atom": 0.25, "mean_states_per_eV_per_atom_in_ranges_from_the_fermi_level": {"−1.5 to 0 eV": 0.36, "−0.3 to 0 eV": 0.25, "0 to 0.3 eV": 0.27, "0 to 1.5 eV": 0.36}, "shares_at_the_fermi_level_percent": {"Al 3p": 47, "Gd 5d": 20, "Ni 3d": 13, "Gd 4f": 2, "the rest": 17}, "states_at_the_fermi_level_per_eV_per_atom_of_its_element": {"Gd 5d": 0.41, "Gd 4f": 0.043, "Ni 3d": 0.19, "Al 3p": 0.17}}, "structure": {"cell": {"a": 15.812, "b": 4.064, "c": 18.182, "beta": 112.97}, "sites": [["Gd", "4i", 0.2646, 0, 0.718], ["Gd", "4i", 0.428, 0, 0.0934], ["Ni", "4i", 0.0073, 0, 0.6355], ["Ni", "4i", 0.227, 0, 0.8984], ["Ni", "4i", 0.3107, 0, 0.4326], ["Al", "2a", 0, 0, 0], ["Al", "4i", 0.0808, 0, 0.1872], ["Al", "4i", 0.09, 0, 0.5501], ["Al", "4i", 0.0907, 0, 0.7794], ["Al", "4i", 0.1446, 0, 0.3581], ["Al", "4i", 0.2023, 0, 0.0209], ["Al", "4i", 0.2549, 0, 0.5459], ["Al", "4i", 0.2758, 0, 0.1759], ["Al", "4i", 0.3766, 0, 0.9045], ["Al", "4i", 0.3913, 0, 0.3384], ["Al", "4i", 0.4316, 0, 0.5602], ["Al", "4i", 0.4679, 0, 0.7178]], "relaxed_in": "r²SCAN", "starting_structure": "a calculated one from the Open Quantum Materials Database"}, "ground_state": {"method": "r²SCAN", "program": "our DFT code", "energy_above_hull_meV_per_atom": 1, "magnetic_order": "antiferromagnetic"}, "notes_on_the_results": {"notes": ["Within 1.5 eV of the Fermi level the density of states, per eV and atom and averaged over about 0.1 eV, is highest (0.68) at the lower end of that range. Within 1.5 eV of the Fermi level it is lowest (0.22) at −0.35 eV."]}, "run_times": {"this_property": ["Our DFT code, r²SCAN single point with density of states (66 atoms, 243 k-points, 1,280-point k-mesh for the density of states, spin-polarised): 28 min on 32 vCPUs (AMD EPYC)."]}}